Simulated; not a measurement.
{"formula": "Zr4FeCoAs2", "space_group": "Pm", "property": "orbital make-up of the electronic states", "method": {"name": "r²SCAN, with Löwdin's projections of the states", "program": "our DFT code", "known_error": "In our tests on 61 crystals, our DFT code and VASP agreed within 0.05 eV on a centre and 1 point on a share nine times in ten, but another choice of orbitals often changes a share by 10 to 60% of itself, and typically moves a centre by 0.1 eV, or by 0.3 for an early metal's d and 0.7 for a metal's p."}, "notes": ["Our DFT code projects the states on free atoms' orbitals, made orthogonal by Löwdin's method, and our own script averages over energy, so counts and shares are approximate.", "A shell's centre is the mean energy of the middle 80% of its filled states, over all its element's atoms, and its marks are the means around their 10% and 90% points. Its count includes its share of the bonds, so a formally empty shell has one too.", "Energies are from the Fermi level, and states are counted down to −12 eV, or −17 for Zr 4d, As 4s and As 4p. A shell may have gaps between its marks, so its centre is a mean and needn't be a level. Weight in a distant band can pull a mark far out, and the centre too.", "Densities of states are of both spins, and are converged to about 5%, except beside narrow peaks and in dips. Those at the Fermi level are averaged over about 0.1 eV, so beside a steep edge they take in its tail.", "The rest of the states lies in shells that aren't named, such as most elements' outer s, or in no orbital, as between the atoms. Most metals' empty p shells aren't projected on, so their neighbours' counts and shares take in part of that weight.", "The remaining notes are on the crystal's structure and ground state.", "r²SCAN puts the magnetic metals Cr, Fe and Co too low in energy beside many of their compounds, so one that has been made can seem unstable, most of all where that element is among its competing phases.", "r²SCAN can give a metal moments that are too large, or that the real one lacks, and can choose the wrong order."], "values": {"filled_shells": {"Zr 4d": {"electrons_per_atom": 3.1, "centre_eV": -2.04, "lower_mark_eV": -5.4, "upper_mark_eV": -0.4}, "Fe 3d": {"electrons_per_atom": 6.7, "centre_eV": -2.27, "lower_mark_eV": -3.9, "upper_mark_eV": -0.7}, "Co 3d": {"electrons_per_atom": 7.9, "centre_eV": -1.78, "lower_mark_eV": -3.1, "upper_mark_eV": -0.7}, "As 4s": {"electrons_per_atom": 1.5, "centre_eV": -11.98, "lower_mark_eV": -12.4, "upper_mark_eV": -8.7}, "As 4p": {"electrons_per_atom": 3.8, "centre_eV": -4.12, "lower_mark_eV": -5.7, "upper_mark_eV": -1.4}}, "states_at_the_fermi_level_per_eV_per_atom": 0.54, "mean_states_per_eV_per_atom_in_ranges_from_the_fermi_level": {"−1.5 to 0 eV": 0.98, "−0.3 to 0 eV": 0.71, "0 to 0.3 eV": 0.57, "0 to 1.5 eV": 0.65}, "shares_at_the_fermi_level_percent": {"Zr 4d": 58, "Co 3d": 14, "Fe 3d": 12, "As 4p": 4, "As 4s": 1, "the rest": 11}, "states_at_the_fermi_level_per_eV_per_atom_of_its_element": {"Zr 4d": 0.63, "Fe 3d": 0.53, "Co 3d": 0.59, "As 4s": 0.014, "As 4p": 0.097}}, "structure": {"cell": {"a": 5.388, "b": 3.688, "c": 7.643, "beta": 109.68}, "sites": [["Zr", "1a", 0, 0, 0], ["Zr", "1a", 0.4587, 0, 0.4663], ["Zr", "1b", 0.064, 0.5, 0.6347], ["Zr", "1b", 0.5361, 0.5, 0.1211], ["Fe", "1a", 0.3892, 0, 0.8431], ["Co", "1b", 0.1367, 0.5, 0.2646], ["As", "1a", 0.8977, 0, 0.3437], ["As", "1b", 0.6354, 0.5, 0.7647]], "relaxed_in": "r²SCAN", "starting_structure": "a calculated one from the Open Quantum Materials Database"}, "ground_state": {"method": "r²SCAN", "program": "our DFT code", "energy_above_hull_meV_per_atom": 99, "magnetic_order": "antiferromagnetic"}, "notes_on_the_results": {"notes": ["Within 1.5 eV of the Fermi level the density of states, per eV and atom and averaged over about 0.1 eV, is highest (1.55) at −1.45 eV. It stays above half of that from −2.93 to −0.23 eV, which reaches beyond those 1.5 eV. Within 1.5 eV of the Fermi level it is lowest (0.53) at +0.05 eV."]}, "run_times": {"this_property": ["Our DFT code, r²SCAN single point with density of states (16 atoms, 210 k-points, 1,080-point k-mesh for the density of states, spin-polarised): 4.0 min on 16 vCPUs (AMD EPYC)."]}}